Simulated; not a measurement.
{"formula": "CsKCaI4", "space_group": "I4mm", "property": "refractive index and optical absorption", "method": {"name": "r²SCAN+rVV10 by independent particles, moved to HSE06's gap, without excitons, local fields, phonons or spin–orbit coupling", "program": "dft", "known_error": "In our tests on 54 crystals with direct gaps over 1.2 eV, it missed the refractive index measured below the gap by 3% on average, while Abbe numbers were about a quarter too high, and absorption near the edge was often only half the measured."}, "notes": ["If p, d or f levels of I form a band edge, spin–orbit coupling mixes them, which can brighten a weak or forbidden transition, though not one that parity forbids.", "The onsets rest on HSE06's gap, which is too narrow in such halides, and leave out excitons, which lower a real edge and so take back part of that error. In our tests on five, that gap lay from 1.5 eV under the measured edge of absorption to 0.3 above it.", "The remaining notes are on the crystal's structure and ground state.", "The gap of a halide in r²SCAN+rVV10 is typically 25 to 35% too narrow, by our tests.", "With spin–orbit coupling a gap in r²SCAN+rVV10 is usually too narrow, so it needn't be nearer the real one than the gap without."], "caution": "Some of these results are doubtful; see the notes after them.", "values": {"refractive_index_at_long_wavelengths": 1.77, "electronic_permittivity": 3.14, "refractive_index_at_589_nm": 1.82, "birefringence_at_long_wavelengths": 0.007, "birefringence_at_589_nm": 0.007, "abbe_number": 25, "onset_of_direct_absorption_at_1_per_μm_eV": 5.04, "onset_above_band_gap_eV": 0.4, "onset_of_direct_absorption_at_10_per_μm_eV": 5.42, "direct_absorption_at_589_nm_per_μm": 0, "efficiency_of_an_ideal_solar_cell_0.5_μm_thick_by_direct_absorption_percent": 0.0}, "structure": {"cell": {"a": 6.035, "c": 18.432}, "sites": [["Cs", "2a", 0, 0, 0], ["K", "2a", 0, 0, 0.275], ["Ca", "2a", 0, 0, 0.6349], ["I", "2a", 0, 0, 0.4664], ["I", "2a", 0, 0, 0.8023], ["I", "4b", 0, 0.5, 0.1423]], "relaxed_in": "r²SCAN+rVV10", "starting_structure": "a calculated one from the Alexandria database"}, "ground_state": {"method": "r²SCAN+rVV10", "program": "dft", "energy_above_hull_meV_per_atom": 71, "magnetic_order": "none"}, "notes_on_the_results": {"notes": ["Every transition is moved up by 0.64 eV, which makes the least direct gap 4.82 eV, as in HSE06. The band gap in HSE06 is 4.64 eV, and without phonons nothing is absorbed between the two.", "The transition across r²SCAN+rVV10's least direct gap, at Γ, is weak: its Kane energy 2|p|²/m is 0.01 eV, as a mean over polarisations (0.02 across c and 0.00 along c). That is summed over the 2 transitions within about 0.03 eV of the lowest. The first transition at that point whose mean Kane energy is 1 eV or more lies 0.19 eV higher.", "The polarisations' onsets lie close together: their spread, from where one reaches 1 per μm to where all do, is 0.07 eV.", "Up to 12 eV, the mean ε₂, smoothed by 0.1 eV, has peaks of 4.2 at 5.8 eV and 5.5 at 8.3 eV.", "Spin–orbit coupling, which is left out, narrows the least direct gap by 0.32 eV, and may move the onsets by as much."]}, "run_times": {"this_property": ["HSE06 single point with band energies (7 atoms, 3×3×3 k-mesh, bands at 5 k-points): 31 s on 16 vCPUs (Intel Xeon).", "r²SCAN+rVV10 single point with independent-particle optics (7 atoms, 75 k-points, 108 bands, k·p interpolation between the k-points): 71 s on 4 vCPUs (Intel Xeon).", "r²SCAN+rVV10 single point with independent-particle optics (7 atoms, 75 k-points, 1 k-point for the optics, 30 empty bands): 44 s on 4 vCPUs (Intel Xeon).", "Together these used 16 vCPU-minutes."]}}